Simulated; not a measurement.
{"material": "amorphous Y₀.₆Ti₀.₄O₁.₇ on SiGe", "family": "amorphous insulators on silicon, germanium and other cubic channels", "design": {"channel": "SiGe", "host": "Y", "guest": "Ti", "share": 0.4, "nitrogen": 0}, "what": "one periodic stack of amorphous Y₀.₆Ti₀.₄O₁.₇ and SiGe(001), with two interfaces", "formula": "Ti17Y26Ge44O89Si44", "method": "A stack is periodic, with two abrupt interfaces on SiGe(001), and has no native oxide, interlayer, hydrogen or fixed charge. The insulator has just enough extra anions to take the electrons of the faces' cut bonds. The channel is an unstrained, ordered cell of eight atoms, and not a random alloy. The insulator was melted and quenched between the faces by the learned potential PET-MAD, with every mass set to 25 u, under restraints that keep the channel whole, its back bonds free of anions, the anions apart and the film unpolarised. Then r²SCAN relaxed it for up to about eight steps at one k-point, with the channel's inner planes held, and lined up the two sides by the potentials at their atoms. The insulator's edges are medians over 6 cells of the glass alone, which PET-MAD quenched and r²SCAN relaxed. They are from PBE0 with 1/ε∞ of exact exchange, in one snapshot of PET-MAD's zero-point and 300 K vibrations. The channel's edges are HSE06's at r²SCAN's lattice, with the valence edge raised as spin–orbit coupling raises r²SCAN's. The code is our DFT code, but for the channel's lattice and spin–orbit shift and the glass's ε∞, which are VASP's.", "check_against_measurements": {"summary": "This method failed its check, against internal photoemission from one group on 12 channels and photoemission from seven groups on silicon. Between channels, a change in the insulator's conduction edge over the channel's valence edge was 0.68 eV off (root mean square), where 0.5 was allowed and predicting no change gives 0.70. A change of insulator was 0.69 eV off for electrons, against 0.64, and 0.87 for holes, against 0.92. Without silica, both were about twice as far off as predicting no change. Against internal photoemission, the conduction edges of insulators other than silica lay 0.5 eV too low on silicon, on average, and 0.5 eV too high on germanium. Barriers for holes were 0.7 eV too high on average, and Al₂O₃'s and HfO₂'s on silicon 0.9 to 2.3 eV too high. Nine of the alloy channels weren't compared, SiGe among them. The channel's gap, which the barrier for electrons subtracts, is unchecked, as are the density, the permittivity and the bonds.", "properties": {}}, "caveats": ["The potential feels no long-range field, and it sets where the ions near the interface end up, and so the interface's dipole. Melting eight pairs again in r²SCAN moved their mean barriers by up to 0.7 eV, and the standard errors leave that out.", "A stack has a gap if r²SCAN gives it over 0.3 eV at its one k-point. The others are averaged in, and the mean is unsound if they are the majority.", "By our own rule, a cell is partly crystallised if its cations' strongest Bragg peak is over half a perfect crystal's. Glassy ones have 0.15 to 0.4 of it, and some lie between.", "The hybrid's gaps of these glasses can miss those of real films by about 2 eV either way. Silica's is 9.9 eV against a measured 8.9 (Afanas'ev and Stesmans, 2000)."], "this_stack": {"electron_barrier_ev": 1.366, "hole_barrier_ev": 3.227, "r2scan_gap_at_one_k_point_ev": 1.088}, "mean_of_all_stacks": {"electron_barrier_ev": 1.374, "hole_barrier_ev": 3.218, "percent_with_a_gap": 100.0}, "partly_crystallised": false, "strongest_bragg_peak_of_the_cations": 0.246, "mean_atom_of_the_channel_faces": {"bonds_to_insulator_anions": 2.0, "bonds_to_insulator_cations": 0.0, "bonds_along_the_face": 0.0, "share_with_under_four_bonds": 0.0}, "largest_force_left_ev_angstrom": 0.036, "quench_ps": 13.8, "structure_from_learned_potential": {"lattice_angstrom": [[11.106, 0.0, 0.0], [0.0, 11.106, 0.0], [0.0, 0.0, 31.473]], "sites_fractional": [["Si", 0.0028, 0.9766, 0.4453], ["Ge", 0.2887, 0.2663, 0.4495], ["Si", 0.016, 0.5235, 0.4455], ["Ge", 0.2317, 0.7301, 0.4393], ["Si", 0.5251, 0.0188, 0.443], ["Ge", 0.7249, 0.2358, 0.4443], ["Si", 0.497, 0.4769, 0.4462], ["Ge", 0.7825, 0.7792, 0.4389], ["Si", 0.1256, 0.3748, 0.405], ["Ge", 0.3879, 0.1262, 0.3981], ["Si", 0.118, 0.8697, 0.3949], ["Ge", 0.3908, 0.6197, 0.4009], ["Si", 0.6179, 0.3716, 0.3964], ["Ge", 0.8878, 0.1251, 0.4038], ["Si", 0.6288, 0.8839, 0.3977], ["Ge", 0.8883, 0.6268, 0.396], ["Si", 0.0065, 0.2518, 0.3571], ["Ge", 0.2487, 0.0026, 0.3549], ["Si", 0.0033, 0.7492, 0.3502], ["Ge", 0.2494, 0.5003, 0.3565], ["Si", 0.5025, 0.25, 0.3516], ["Ge", 0.7551, 0.0082, 0.3545], ["Si", 0.5064, 0.7519, 0.3551], ["Ge", 0.7475, 0.5013, 0.3547], ["Si", 0.1223, 0.125, 0.3088], ["Ge", 0.3778, 0.375, 0.3088], ["Si", 0.1223, 0.625, 0.3088], ["Ge", 0.3778, 0.875, 0.3088], ["Si", 0.6223, 0.125, 0.3088], ["Ge", 0.8778, 0.375, 0.3088], ["Si", 0.6223, 0.625, 0.3088], ["Ge", 0.8778, 0.875, 0.3088], ["Si", 0.0027, 0.0, 0.2647], ["Ge", 0.2472, 0.25, 0.2647], ["Si", 0.0027, 0.5, 0.2647], ["Ge", 0.2472, 0.75, 0.2647], ["Si", 0.5027, 0.0, 0.2647], ["Ge", 0.7472, 0.25, 0.2647], ["Si", 0.5027, 0.5, 0.2647], ["Ge", 0.7472, 0.75, 0.2647], ["Si", 0.1223, 0.375, 0.2205], ["Ge", 0.3778, 0.125, 0.2205], ["Si", 0.1223, 0.875, 0.2205], ["Ge", 0.3778, 0.625, 0.2205], ["Si", 0.6223, 0.375, 0.2205], ["Ge", 0.8778, 0.125, 0.2205], ["Si", 0.6223, 0.875, 0.2205], ["Ge", 0.8778, 0.625, 0.2205], ["Si", 0.0027, 0.25, 0.1764], ["Ge", 0.2472, 0.0, 0.1764], ["Si", 0.0027, 0.75, 0.1764], ["Ge", 0.2472, 0.5, 0.1764], ["Si", 0.5027, 0.25, 0.1764], ["Ge", 0.7472, 0.0, 0.1764], ["Si", 0.5027, 0.75, 0.1764], ["Ge", 0.7472, 0.5, 0.1764], ["Si", 0.1223, 0.125, 0.1323], ["Ge", 0.3778, 0.375, 0.1323], ["Si", 0.1223, 0.625, 0.1323], ["Ge", 0.3778, 0.875, 0.1323], ["Si", 0.6223, 0.125, 0.1323], ["Ge", 0.8778, 0.375, 0.1323], ["Si", 0.6223, 0.625, 0.1323], ["Ge", 0.8778, 0.875, 0.1323], ["Si", 0.9966, 0.0035, 0.0891], ["Ge", 0.2476, 0.2508, 0.0877], ["Si", 0.9987, 0.5014, 0.0879], ["Ge", 0.2478, 0.7511, 0.0893], ["Si", 0.5029, 0.0016, 0.0868], ["Ge", 0.7483, 0.2511, 0.0864], ["Si", 0.5017, 0.5019, 0.0878], ["Ge", 0.7479, 0.7537, 0.0864], ["Si", 0.1153, 0.3719, 0.045], ["Ge", 0.3798, 0.1292, 0.0425], ["Si", 0.1141, 0.8736, 0.0486], ["Ge", 0.3761, 0.6279, 0.0448], ["Si", 0.6228, 0.3803, 0.0429], ["Ge", 0.8855, 0.1307, 0.0417], ["Si", 0.6267, 0.8833, 0.041], ["Ge", 0.8873, 0.6365, 0.0422], ["Si", 0.0279, 0.2303, 0.9964], ["Ge", 0.2227, 0.0118, 0.0056], ["Si", 0.0288, 0.7435, 0.997], ["Ge", 0.2225, 0.519, 0.0042], ["Si", 0.5172, 0.243, 0.9994], ["Ge", 0.7456, 0.0264, 0.9928], ["Si", 0.5171, 0.7378, 0.0031], ["Ge", 0.7426, 0.5247, 0.9998], ["O", 0.251, 0.7758, 0.7017], ["O", 0.6246, 0.1431, 0.988], ["Ti", 0.1214, 0.6191, 0.8518], ["O", 0.3042, 0.0094, 0.7197], ["Ti", 0.8689, 0.4049, 0.6135], ["Ti", 0.3211, 0.1386, 0.8603], ["O", 0.0852, 0.323, 0.7771], ["O", 0.7759, 0.0373, 0.937], ["O", 0.0015, 0.8256, 0.557], ["O", 0.7385, 0.307, 0.494], ["Y", 0.1292, 0.6853, 0.5373], ["Y", 0.5956, 0.3752, 0.8383], ["O", 0.2031, 0.4533, 0.6645], ["Y", 0.3497, 0.3942, 0.9035], ["Y", 0.5641, 0.8912, 0.851], ["O", 0.5744, 0.0841, 0.7116], ["Y", 0.3041, 0.7458, 0.635], ["Y", 0.0942, 0.9065, 0.9054], ["O", 0.3613, 0.6704, 0.7961], ["Ti", 0.4433, 0.0476, 0.6202], ["O", 0.2138, 0.2464, 0.8778], ["Y", 0.7559, 0.5249, 0.5144], ["Y", 0.6697, 0.2324, 0.5545], ["O", 0.5839, 0.6936, 0.8358], ["Y", 0.887, 0.3874, 0.9043], ["Y", 0.0585, 0.1796, 0.8215], ["O", 0.4119, 0.4556, 0.8246], ["O", 0.798, 0.0342, 0.6744], ["O", 0.4289, 0.5927, 0.6536], ["Ti", 0.1044, 0.9295, 0.5896], ["Ti", 0.3421, 0.2253, 0.5598], ["O", 0.6921, 0.0594, 0.8546], ["O", 0.9744, 0.0464, 0.6088], ["O", 0.7059, 0.5916, 0.722], ["O", 0.721, 0.8944, 0.7427], ["O", 0.9351, 0.5004, 0.4864], ["O", 0.2927, 0.2002, 0.5026], ["Y", 0.1311, 0.1664, 0.6279], ["Ti", 0.6765, 0.1806, 0.676], ["O", 0.8965, 0.6855, 0.7618], ["O", 0.1223, 0.6172, 0.4625], ["O", 0.2329, 0.8318, 0.5721], ["Ti", 0.1695, 0.9178, 0.7084], ["O", 0.9929, 0.9204, 0.716], ["Y", 0.4053, 0.1527, 0.7524], ["O", 0.6208, 0.6376, 0.9889], ["O", 0.6041, 0.0756, 0.6281], ["O", 0.1751, 0.0656, 0.569], ["O", 0.1202, 0.1213, 0.9815], ["O", 0.4951, 0.9965, 0.9089], ["O", 0.4973, 0.976, 0.7928], ["O", 0.2158, 0.3242, 0.5844], ["O", 0.7777, 0.5262, 0.9442], ["O", 0.9897, 0.4969, 0.5852], ["O", 0.3883, 0.3893, 0.4623], ["Y", 0.8134, 0.8516, 0.5388], ["Y", 0.3088, 0.4881, 0.7706], ["Ti", 0.5439, 0.6285, 0.6938], ["O", 0.7791, 0.2156, 0.7226], ["O", 0.4749, 0.2842, 0.953], ["O", 0.0581, 0.1474, 0.6968], ["Y", 0.3611, 0.8442, 0.763], ["O", 0.2746, 0.1353, 0.8059], ["Ti", 0.3796, 0.8933, 0.9207], ["O", 0.7062, 0.3206, 0.8914], ["O", 0.8918, 0.8911, 0.4652], ["O", 0.1595, 0.9335, 0.645], ["O", 0.2703, 0.4466, 0.9595], ["O", 0.9871, 0.5364, 0.8675], ["O", 0.6474, 0.7103, 0.6535], ["Ti", 0.4213, 0.6243, 0.8485], ["O", 0.445, 0.9555, 0.478], ["O", 0.2486, 0.7845, 0.4917], ["Y", 0.6914, 0.069, 0.7758], ["O", 0.1023, 0.0149, 0.479], ["O", 0.9175, 0.0691, 0.7752], ["O", 0.5172, 0.7616, 0.7247], ["O", 0.4399, 0.8958, 0.6405], ["O", 0.016, 0.3293, 0.6382], ["Ti", 0.1364, 0.454, 0.6097], ["O", 0.2673, 0.9896, 0.8835], ["Y", 0.0917, 0.3417, 0.7097], ["O", 0.6215, 0.1162, 0.4628], ["Y", 0.7041, 0.7248, 0.7781], ["O", 0.3105, 0.3186, 0.7262], ["O", 0.7873, 0.6657, 0.5691], ["O", 0.1245, 0.638, 0.9847], ["Y", 0.3974, 0.3893, 0.6679], ["O", 0.4782, 0.2997, 0.5639], ["O", 0.0797, 0.7793, 0.8526], ["Ti", 0.8146, 0.0489, 0.6116], ["O", 0.4744, 0.7811, 0.9564], ["O", 0.746, 0.725, 0.4898], ["O", 0.7639, 0.0493, 0.5554], ["O", 0.7387, 0.4646, 0.7996], ["O", 0.1644, 0.8857, 0.7691], ["O", 0.7576, 0.403, 0.5703], ["Y", 0.6148, 0.1643, 0.9137], ["O", 0.9341, 0.3025, 0.8445], ["Y", 0.642, 0.6552, 0.9161], ["Y", 0.2782, 0.9762, 0.5124], ["O", 0.9387, 0.4636, 0.7249], ["O", 0.404, 0.7864, 0.8771], ["O", 0.581, 0.5266, 0.4827], ["O", 0.5881, 0.3175, 0.6764], ["O", 0.7815, 0.2213, 0.6218], ["O", 0.21, 0.5968, 0.5926], ["O", 0.5113, 0.5269, 0.8916], ["O", 0.9666, 0.0062, 0.8674], ["O", 0.7128, 0.8311, 0.8999], ["Y", 0.6339, 0.9029, 0.6796], ["O", 0.8105, 0.5139, 0.6495], ["O", 0.2524, 0.9153, 0.9606], ["O", 0.4615, 0.2303, 0.8692], ["O", 0.2681, 0.5791, 0.8767], ["O", 0.9147, 0.709, 0.6662], ["O", 0.1311, 0.5615, 0.7983], ["Y", 0.6733, 0.3906, 0.7388], ["O", 0.5801, 0.2528, 0.7806], ["O", 0.7795, 0.8715, 0.6128], ["O", 0.7921, 0.8671, 0.8242], ["O", 0.9643, 0.2971, 0.958], ["O", 0.3439, 0.1796, 0.6341], ["O", 0.4141, 0.0629, 0.5635], ["Ti", 0.8058, 0.9562, 0.8771], ["Y", 0.978, 0.8624, 0.7885], ["Ti", 0.8723, 0.606, 0.7085], ["O", 0.487, 0.4949, 0.7268], ["Ti", 0.7912, 0.7017, 0.6249], ["O", 0.989, 0.8201, 0.9564], ["Y", 0.9487, 0.4567, 0.8], ["Ti", 0.9244, 0.0669, 0.7154]]}, "structure_after_r2scan": {"lattice_angstrom": [[11.106, 0.0, 0.0], [0.0, 11.106, 0.0], [0.0, 0.0, 31.473]], "sites_fractional": [["Si", 0.9985, 0.9709, 0.443], ["Ge", 0.2864, 0.2654, 0.4467], ["Si", 0.0155, 0.5195, 0.4433], ["Ge", 0.2302, 0.7279, 0.4367], ["Si", 0.5222, 0.0163, 0.441], ["Ge", 0.7224, 0.2306, 0.4416], ["Si", 0.4948, 0.4724, 0.4437], ["Ge", 0.7807, 0.7735, 0.4371], ["Si", 0.1236, 0.3696, 0.4042], ["Ge", 0.3859, 0.1251, 0.3969], ["Si", 0.1165, 0.8665, 0.3935], ["Ge", 0.3904, 0.6202, 0.4005], ["Si", 0.6166, 0.3672, 0.3952], ["Ge", 0.8859, 0.1227, 0.4034], ["Si", 0.628, 0.8794, 0.3974], ["Ge", 0.8868, 0.6233, 0.3948], ["Si", 0.0041, 0.2494, 0.3561], ["Ge", 0.2472, 0.0006, 0.354], ["Si", 0.0014, 0.7471, 0.3492], ["Ge", 0.2484, 0.4986, 0.3563], ["Si", 0.5005, 0.2483, 0.3504], ["Ge", 0.7533, 0.0055, 0.3541], ["Si", 0.505, 0.7509, 0.3542], ["Ge", 0.7456, 0.4984, 0.3537], ["Si", 0.1223, 0.125, 0.3088], ["Ge", 0.3778, 0.375, 0.3088], ["Si", 0.1223, 0.625, 0.3088], ["Ge", 0.3778, 0.875, 0.3088], ["Si", 0.6223, 0.125, 0.3088], ["Ge", 0.8778, 0.375, 0.3088], ["Si", 0.6223, 0.625, 0.3088], ["Ge", 0.8778, 0.875, 0.3088], ["Si", 0.0027, 0.0, 0.2647], ["Ge", 0.2472, 0.25, 0.2647], ["Si", 0.0027, 0.5, 0.2647], ["Ge", 0.2472, 0.75, 0.2647], ["Si", 0.5027, 0.0, 0.2647], ["Ge", 0.7472, 0.25, 0.2647], ["Si", 0.5027, 0.5, 0.2647], ["Ge", 0.7472, 0.75, 0.2647], ["Si", 0.1223, 0.375, 0.2205], ["Ge", 0.3778, 0.125, 0.2205], ["Si", 0.1223, 0.875, 0.2205], ["Ge", 0.3778, 0.625, 0.2205], ["Si", 0.6223, 0.375, 0.2205], ["Ge", 0.8778, 0.125, 0.2205], ["Si", 0.6223, 0.875, 0.2205], ["Ge", 0.8778, 0.625, 0.2205], ["Si", 0.0027, 0.25, 0.1764], ["Ge", 0.2472, 0.0, 0.1764], ["Si", 0.0027, 0.75, 0.1764], ["Ge", 0.2472, 0.5, 0.1764], ["Si", 0.5027, 0.25, 0.1764], ["Ge", 0.7472, 0.0, 0.1764], ["Si", 0.5027, 0.75, 0.1764], ["Ge", 0.7472, 0.5, 0.1764], ["Si", 0.1223, 0.125, 0.1323], ["Ge", 0.3778, 0.375, 0.1323], ["Si", 0.1223, 0.625, 0.1323], ["Ge", 0.3778, 0.875, 0.1323], ["Si", 0.6223, 0.125, 0.1323], ["Ge", 0.8778, 0.375, 0.1323], ["Si", 0.6223, 0.625, 0.1323], ["Ge", 0.8778, 0.875, 0.1323], ["Si", 0.9955, 0.0029, 0.0888], ["Ge", 0.2466, 0.2512, 0.0878], ["Si", 0.9976, 0.5017, 0.0877], ["Ge", 0.2463, 0.7525, 0.0894], ["Si", 0.5011, 0.0029, 0.0869], ["Ge", 0.7467, 0.2511, 0.0862], ["Si", 0.5001, 0.5027, 0.0878], ["Ge", 0.7481, 0.7527, 0.0865], ["Si", 0.1152, 0.3731, 0.0449], ["Ge", 0.376, 0.1273, 0.0417], ["Si", 0.1121, 0.8726, 0.0478], ["Ge", 0.3734, 0.6288, 0.0446], ["Si", 0.6184, 0.3782, 0.0422], ["Ge", 0.8822, 0.1291, 0.0409], ["Si", 0.6251, 0.8825, 0.0417], ["Ge", 0.8837, 0.6335, 0.0409], ["Si", 0.0249, 0.2325, 0.9973], ["Ge", 0.2179, 0.0112, 0.0045], ["Si", 0.0274, 0.7406, 0.9969], ["Ge", 0.223, 0.5181, 0.0039], ["Si", 0.5137, 0.2394, 0.9991], ["Ge", 0.74, 0.0231, 0.9927], ["Si", 0.514, 0.7403, 0.004], ["Ge", 0.735, 0.5226, 0.9993], ["O", 0.2416, 0.7646, 0.7002], ["O", 0.6208, 0.1399, 0.9863], ["Ti", 0.1118, 0.6005, 0.847], ["O", 0.2919, 0.9986, 0.7177], ["Ti", 0.859, 0.3941, 0.6112], ["Ti", 0.3182, 0.1225, 0.8601], ["O", 0.0639, 0.2951, 0.7736], ["O", 0.7659, 0.0254, 0.9358], ["O", 0.9951, 0.8123, 0.5537], ["O", 0.7414, 0.3016, 0.4913], ["Y", 0.1247, 0.674, 0.5333], ["Y", 0.5868, 0.3612, 0.8363], ["O", 0.1905, 0.4411, 0.6624], ["Y", 0.3429, 0.3832, 0.9031], ["Y", 0.5538, 0.8795, 0.8487], ["O", 0.563, 0.072, 0.7084], ["Y", 0.2916, 0.736, 0.6328], ["Y", 0.0845, 0.8858, 0.9014], ["O", 0.3436, 0.6614, 0.7938], ["Ti", 0.4326, 0.0383, 0.6174], ["O", 0.2111, 0.2281, 0.8781], ["Y", 0.7552, 0.5154, 0.512], ["Y", 0.6642, 0.2219, 0.5495], ["O", 0.5687, 0.6843, 0.8295], ["Y", 0.8779, 0.378, 0.904], ["Y", 0.0517, 0.1599, 0.8206], ["O", 0.4092, 0.4481, 0.8199], ["O", 0.7879, 0.0244, 0.671], ["O", 0.4174, 0.5831, 0.6515], ["Ti", 0.0961, 0.915, 0.5869], ["Ti", 0.3363, 0.2184, 0.5567], ["O", 0.6795, 0.0509, 0.854], ["O", 0.9659, 0.0344, 0.6051], ["O", 0.6945, 0.579, 0.72], ["O", 0.7142, 0.8875, 0.7369], ["O", 0.9395, 0.5017, 0.4861], ["O", 0.2863, 0.1968, 0.4999], ["Y", 0.1215, 0.1542, 0.6248], ["Ti", 0.6652, 0.1687, 0.6733], ["O", 0.8821, 0.6787, 0.7593], ["O", 0.1246, 0.6118, 0.4589], ["O", 0.2251, 0.8188, 0.5698], ["Ti", 0.1574, 0.9058, 0.7067], ["O", 0.9811, 0.9051, 0.7138], ["Y", 0.3958, 0.1432, 0.7498], ["O", 0.6146, 0.6377, 0.9887], ["O", 0.5934, 0.0618, 0.6255], ["O", 0.1681, 0.0521, 0.567], ["O", 0.1195, 0.1261, 0.9823], ["O", 0.4756, 0.9958, 0.9036], ["O", 0.4916, 0.9603, 0.7893], ["O", 0.2072, 0.3133, 0.5825], ["O", 0.7633, 0.5195, 0.9431], ["O", 0.9782, 0.4858, 0.5836], ["O", 0.3825, 0.3895, 0.4603], ["Y", 0.8058, 0.8405, 0.5371], ["Y", 0.3019, 0.479, 0.7669], ["Ti", 0.5341, 0.6176, 0.691], ["O", 0.767, 0.2051, 0.7195], ["O", 0.4685, 0.2777, 0.9523], ["O", 0.0455, 0.1315, 0.6931], ["Y", 0.3499, 0.8335, 0.7603], ["O", 0.2726, 0.1236, 0.8053], ["Ti", 0.3692, 0.8854, 0.9191], ["O", 0.699, 0.3093, 0.8898], ["O", 0.8874, 0.8858, 0.463], ["O", 0.1469, 0.9149, 0.6427], ["O", 0.2698, 0.4486, 0.9582], ["O", 0.9776, 0.5206, 0.8641], ["O", 0.6364, 0.6987, 0.6507], ["Ti", 0.4135, 0.6129, 0.8448], ["O", 0.4393, 0.9541, 0.4757], ["O", 0.245, 0.7791, 0.4898], ["Y", 0.6814, 0.0541, 0.7737], ["O", 0.097, 0.0091, 0.4772], ["O", 0.9062, 0.0551, 0.7728], ["O", 0.5089, 0.7506, 0.7224], ["O", 0.4276, 0.8856, 0.6376], ["O", 0.0047, 0.3156, 0.6356], ["Ti", 0.1261, 0.4425, 0.6074], ["O", 0.2554, 0.9675, 0.8784], ["Y", 0.077, 0.3271, 0.7072], ["O", 0.6181, 0.114, 0.4617], ["Y", 0.6885, 0.7234, 0.773], ["O", 0.2971, 0.308, 0.724], ["O", 0.7802, 0.6544, 0.5672], ["O", 0.1252, 0.6374, 0.9844], ["Y", 0.3858, 0.3794, 0.6657], ["O", 0.4732, 0.2908, 0.5602], ["O", 0.0677, 0.7603, 0.8479], ["Ti", 0.806, 0.0393, 0.6087], ["O", 0.4699, 0.7859, 0.9573], ["O", 0.7432, 0.7161, 0.4876], ["O", 0.755, 0.0378, 0.5527], ["O", 0.7324, 0.4391, 0.7972], ["O", 0.1519, 0.875, 0.7671], ["O", 0.75, 0.3913, 0.5677], ["Y", 0.6044, 0.1564, 0.9128], ["O", 0.9322, 0.2838, 0.846], ["Y", 0.6241, 0.6476, 0.9167], ["Y", 0.2716, 0.9695, 0.5097], ["O", 0.9278, 0.4525, 0.7233], ["O", 0.4024, 0.7689, 0.8782], ["O", 0.58, 0.5176, 0.4809], ["O", 0.5748, 0.3045, 0.6736], ["O", 0.7699, 0.2085, 0.6185], ["O", 0.2, 0.5837, 0.5897], ["O", 0.5027, 0.5163, 0.8885], ["O", 0.9551, 0.9847, 0.8636], ["O", 0.7002, 0.8196, 0.8965], ["Y", 0.6231, 0.893, 0.6749], ["O", 0.7982, 0.503, 0.6469], ["O", 0.2437, 0.9175, 0.9579], ["O", 0.4542, 0.2233, 0.8678], ["O", 0.2568, 0.5622, 0.8723], ["O", 0.905, 0.6956, 0.6644], ["O", 0.1192, 0.5381, 0.7938], ["Y", 0.6617, 0.3774, 0.7363], ["O", 0.5674, 0.2389, 0.7778], ["O", 0.7703, 0.8595, 0.6108], ["O", 0.7685, 0.8648, 0.8197], ["O", 0.9597, 0.2962, 0.9582], ["O", 0.3346, 0.1693, 0.6322], ["O", 0.4059, 0.0566, 0.5606], ["Ti", 0.7918, 0.9482, 0.8763], ["Y", 0.9644, 0.851, 0.7872], ["Ti", 0.8616, 0.595, 0.7074], ["O", 0.4763, 0.4825, 0.7233], ["Ti", 0.7823, 0.6891, 0.6229], ["O", 0.9855, 0.8116, 0.955], ["Y", 0.9371, 0.4324, 0.7987], ["Ti", 0.9127, 0.0507, 0.7129]]}, "definitions": "The barrier for holes is the channel's valence edge less the insulator's, and that for electrons is the insulator's conduction edge less the channel's. By our own rule, the glass's valence edge passes over one filled level for every 20 anions, which in oxides usually puts it 0.2 to 0.7 eV under the highest, and with nitrogen can put it further. Its conduction edge passes over up to as many empty levels that are spread over fewer than ten atoms.", "run_times": ["r²SCAN and HSE06 on the channel's crystal in our DFT code (8 atoms): 40 s on 16 vCPUs (AMD EPYC).", "melt, quench and vibrations of the glass with PET-MAD, 6 runs (100 atoms): 2,021 to 2,573 s each on 4 vCPUs (AMD EPYC).", "r²SCAN relaxation of the glass in our DFT code, 6 runs (100 atoms): 117 to 569 s each on 16 vCPUs (AMD EPYC, Intel Xeon).", "levels of the glass in our DFT code, once with HSE06 and twice with dielectric-dependent PBE0, 6 runs (100 atoms): 233 to 410 s each on 16 vCPUs (AMD EPYC, Intel Xeon).", "melt and quench of the insulator on the channel with PET-MAD, 10 runs (220 atoms): 956 to 1,367 s each on 16 vCPUs (AMD EPYC).", "r²SCAN relaxation of the stack in our DFT code, 10 runs (220 atoms): 163 to 294 s each on 16 vCPUs (AMD EPYC, Intel Xeon)."]}